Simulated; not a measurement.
{"formula": "MoPt2", "space_group": "Cmcm", "property": "relaxed structure and formation energy", "method": {"name": "r²SCAN", "program": "our DFT code", "known_error": "On alloys and other crystals with few anions or none in our tests, it missed measured formation enthalpies by 0.05 eV per atom and volumes by 1.5% on average. Its competing phases and elements may have used any of our builds. Put on one zero, their energies agreed within 0.13 meV per atom in nine of ten, but about one magnetic run in fifty ended in another state."}, "notes": ["A learned potential took the relaxation's first steps, and DFT finished it. No distortion of lower symmetry was looked for, except any that an order of spins or orbitals brings, so the crystal may be unstable against one.", "The values with spin–orbit coupling rest on a further run, with no atom moved. All the others leave it out. In our tests on six compounds, our DFT code and VASP differed by 0.01 eV per atom on average in the coupling's effect on the formation energy.", "The hull is built from a list of measured and predicted phases of these elements, in the same method. Most of those were relaxed by a learned potential and then loosely by DFT, which in a few left the potential's cell as it was.", "In our tests the cohesive energies of 22 transition metals missed by 0.4 eV per atom on average, and a compound carries its elements' errors in proportion.", "The states at the Fermi level are averaged over about 0.1 eV.", "The formation energy is relative to bcc Mo and fcc Pt."], "structure": {"cell": {"a": 8.324, "b": 4.83, "c": 4.527}, "sites": [["Mo", "4c", 0, 0.178, 0.25], ["Pt", "8g", 0.1645, 0.6761, 0.25]], "relaxed_in": "r²SCAN", "before_relaxation": {"source": "a calculated one from the Alexandria database", "space_group": "Cmcm", "cell": {"a": 8.383, "b": 4.86, "c": 4.562}, "sites": [["Mo", "4c", 0, 0.1777, 0.25], ["Pt", "8g", 0.1642, 0.6762, 0.25]]}}, "values": {"formation_energy_eV_per_atom": -0.371, "energy_above_hull_meV_per_atom": 16, "cohesive_energy_eV_per_atom": 6.04, "band_gap_eV": 0.0, "states_at_fermi_level_per_eV_per_atom": 0.46, "unenhanced_sommerfeld_coefficient_mJ_per_K2_per_mol_of_atoms": 1.08, "density_g_per_cm3": 17.74, "volume_Å3_per_atom": 15.16, "magnetic_order": "none", "formation_energy_with_spin_orbit_eV_per_atom": -0.356, "band_gap_with_spin_orbit_eV": 0.0, "states_at_fermi_level_with_spin_orbit_per_eV_per_atom": 0.47, "dimensions_of_bonding": 3, "is_polar": false, "nearest_neighbours_Å": {"Mo–Pt": 2.74}, "neighbours": {"Mo": "10 Pt at 2.74 to 2.79 Å and 2 Mo at 2.84 Å [anticuboctahedron]", "Pt": "5 Mo at 2.74 to 2.79 Å and 7 Pt at 2.74 to 2.83 Å [anticuboctahedron]"}, "lowest_mixture_of_other_formulas": [{"formula": "MoPt3", "space_group": "Pmmn", "share_of_atoms": 0.667, "formation_energy_eV_per_atom": -0.301, "structure_is_by_analogy": true}, {"formula": "MoPt", "space_group": "Pmma", "share_of_atoms": 0.333, "formation_energy_eV_per_atom": -0.348, "structure_is_from": "the Materials Project"}], "energy_above_that_mixture_meV_per_atom": -54}, "measured": ["Measured on MoPt2 (Immm): volume 15.06 Å³/atom (diffraction).", "Measured on MoPt2 (Immm): volume 14.77 Å³/atom (diffraction)."], "notes_on_the_results": {"notes": ["The crystal lies 16 meV per atom above another structure of this formula, one from the Materials Project in space group Immm. That structure has a formation energy of −0.387 eV per atom and 15.1 Å³ per atom, and is listed with 3 atoms in its primitive cell. On its own mesh of k-points, that structure's gap is zero in r²SCAN. The Materials Project or the COD lists a sample in that space group.", "No lower state came from starting with parallel or opposed spins."]}, "run_times": {"relaxation_and_ground_state": ["The learned potential PET-MAD, first guess at the structure, which DFT may not use (6 atoms): 15 s on 4 vCPUs (AMD EPYC).", "Our DFT code, r²SCAN single point, 10 runs: from 5 s (6 atoms, 360 k-points, light settings) to 21 s (6 atoms, 360 k-points, spin-polarised, light settings) on 4 vCPUs, summing to 1.9 min.", "Our DFT code, r²SCAN single point, 2 runs (12 atoms, 192 k-points, spin-polarised, light settings): 10 to 14 s each on 16 vCPUs (AMD EPYC).", "Our DFT code, r²SCAN relaxation (6 atoms, 448 k-points, 5 steps): 14 s on 4 vCPUs (Intel Xeon).", "Our DFT code, r²SCAN relaxation (6 atoms, 1,024 k-points, 4 steps): 9 s on 16 vCPUs (AMD EPYC).", "Our DFT code, r²SCAN single point with band energies (6 atoms, 504 k-points, bands at 394 k-points): 7 s on 16 vCPUs (AMD EPYC).", "Our DFT code, r²SCAN single point with density of states (6 atoms, 216 k-points, 1,728-point k-mesh for the density of states): 16 s on 4 vCPUs (AMD EPYC).", "Our DFT code, r²SCAN+SOC single point with density of states (6 atoms, 216 k-points, 1,728-point k-mesh for the density of states): 19 s on 16 vCPUs (AMD EPYC).", "Together these used 26 vCPU-minutes."]}}